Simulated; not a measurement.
{"formula": "Sc2Cu2Bi", "space_group": "P4/mbm", "property": "electric field gradients and quadrupole couplings", "method": {"name": "r²SCAN", "program": "dft", "known_error": "In our tests on 74 crystals, 83 quadrupole couplings of various elements lay typically 10% from the measured ones, and within 25% four times in five, though small ones can be far off."}, "notes": ["The gradients are for atoms at rest. Vzz is the tensor's principal value of largest size. A coupling is the size of eQVzz/h, for the isotope's tabulated quadrupole moment Q (Stone, IAEA, INDC(NDS)-0833, 2021, and for Bi arXiv:2503.19488). The gradients are calculated with harder PAW data than usual, which can change the gradients at elements other than Bi by about a tenth.", "Spin–orbit coupling is left out, which can move the gradients at and beside Bi. In our tests it moved some heavy elements' by next to nothing, and Bi's in Bi₂Se₃ by over half."], "caution": "Some of these results are doubtful; see the notes after them.", "structure": {"cell": {"a": 6.978, "c": 3.886}, "sites": [["Sc", "4g", 0.1648, 0.6648, 0], ["Cu", "4h", 0.3791, 0.8791, 0.5], ["Bi", "2b", 0, 0, 0.5]], "relaxed_in": "r²SCAN", "starting_structure": "a calculated one from the Alexandria database"}, "values": {"sites": {"Sc": {"Vzz_1e21_V_per_m2": -4.2, "asymmetry": 0.2, "isotope": "45Sc", "quadrupole_coupling_size_MHz": 22.3, "highest_NQR_line_MHz": 4.77}, "Cu": {"Vzz_1e21_V_per_m2": 3.63, "asymmetry": 0.07, "isotope": "63Cu", "quadrupole_coupling_size_MHz": 19.3, "highest_NQR_line_MHz": 9.66}, "Bi": {"Vzz_1e21_V_per_m2": -30.5, "asymmetry": 0.0, "Vzz_axis": "along c", "isotope": "209Bi", "quadrupole_coupling_size_MHz": 311, "highest_NQR_line_MHz": 51.9}}}, "ground_state": {"method": "r²SCAN", "program": "dft", "energy_above_hull_meV_per_atom": 104, "magnetic_order": "none"}, "notes_on_the_results": {"notes": ["By Löwdin's projections, Bi's p orbital along the axis of Vzz holds 1.38 electrons, and the two across it 1.31 each on average. These counts move charge from anions to cations, so they compare only between sites with like neighbours, and to about 0.03 electron. In our tests an imbalance of under 0.2 electron followed the gradient poorly.", "At Sc and Cu, a coarser mesh of k-points may change the gradient by up to a quarter, or by 0.04 × 10²¹ V/m² where it is small."]}, "run_times": {"this_property": ["r²SCAN single point with electric field gradients (10 atoms, 2,106 k-points, 800 eV cutoff): 45 s on 16 vCPUs (AMD EPYC).", "r²SCAN single point with electric field gradients (10 atoms, 980 k-points, 800 eV cutoff): 60 s on 4 vCPUs (AMD EPYC).", "r²SCAN single point (10 atoms, 450 k-points): 20 s on 4 vCPUs (AMD EPYC).", "Together these used 17 vCPU-minutes."]}}